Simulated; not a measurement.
{"formula": "MnPd2", "space_group": "Pnma", "property": "shifts of the vibrations at Γ with pressure", "method": {"name": "harmonic modes at Γ, from force constants by displacements in r²SCAN, in cells with 2% less and more volume, with the shape and atoms relaxed, in the same magnetic order", "program": "The DFT code, with our own scripts for the modes and their slopes", "known_error": "In our only test on a metal, Sb, the slope was nearly twice the measured one, while in 14 insulators without moments, half of 62 measured slopes, all under 10 cm⁻¹ per GPa, were met within 0.4."}, "notes": ["A Grüneisen parameter is −d ln ν/d ln V, and a slope is that times the frequency over the bulk modulus, both at zero pressure and 0 K.", "In our tests, two codes' Grüneisen parameters differed by up to 0.15 for lines above 170 cm⁻¹, and mostly by up to 0.4 for those from 90 to 150, and none under 90 was compared. For a line near 90 cm⁻¹ that pressure softens fast, they were −5.9 and −4.4.", "In our tests on 20 non-magnetic metals in r²SCAN, 1.5 times the k-points along each axis changed the highest line's Grüneisen parameter by 3% or less in 18, and by 10 and 14% in the other two.", "The k-points can move a metal's low modes far: in our tests a denser mesh raised one by half in one metal, and made a large imaginary one real in another.", "The remaining notes are on the crystal's structure and ground state.", "r²SCAN can give a metal moments that are too large, or that the real one lacks, and can choose the wrong order.", "r²SCAN's large moments on Mn made several metals' volumes over 5% too large in our tests."], "caution": "Some of these results are doubtful; see the notes after them.", "structure": {"cell": {"a": 5.465, "b": 4.004, "c": 8.144}, "sites": [["Mn", "4c", 0.1465, 0.25, 0.0932], ["Pd", "4c", 0.0956, 0.25, 0.7617], ["Pd", "4c", 0.1428, 0.25, 0.4237]], "relaxed_in": "r²SCAN", "starting_structure": "a calculated one from the Materials Project"}, "values": {"highest_mode_slope_cm-1_per_GPa": 3.2, "highest_mode_gruneisen_parameter": 2.25, "least_gruneisen_parameter_of_modes_from_50_cm-1": 1.6, "modes": [{"frequency_cm-1": 62, "symmetry": "Ag", "allowed_in": "Raman", "gruneisen_parameter": 1.6, "slope_cm-1_per_GPa": 0.7, "kinetic_energy_and_motion": "Pd 89%"}, {"frequency_cm-1": 79, "symmetry": "B1u", "allowed_in": "infrared", "gruneisen_parameter": 1.9, "slope_cm-1_per_GPa": 1.0, "kinetic_energy_and_motion": "Pd 70%, Mn 30%"}, {"frequency_cm-1": 88, "symmetry": "B3u", "allowed_in": "infrared", "gruneisen_parameter": 1.8, "slope_cm-1_per_GPa": 1.1, "kinetic_energy_and_motion": "Pd 91%"}, {"frequency_cm-1": 99, "symmetry": "Ag", "allowed_in": "Raman", "gruneisen_parameter": 2.0, "slope_cm-1_per_GPa": 1.3, "kinetic_energy_and_motion": "Pd 82%, Mn 18%"}, {"frequency_cm-1": 102, "symmetry": "B1g", "allowed_in": "Raman", "gruneisen_parameter": 2.1, "slope_cm-1_per_GPa": 1.4, "kinetic_energy_and_motion": "Pd 93%"}, {"frequency_cm-1": 110, "symmetry": "Au", "allowed_in": "neither Raman nor infrared", "gruneisen_parameter": 2.4, "slope_cm-1_per_GPa": 1.7, "kinetic_energy_and_motion": "Pd 84%, Mn 16%"}, {"frequency_cm-1": 124, "symmetry": "B2g", "allowed_in": "Raman", "gruneisen_parameter": 2.0, "slope_cm-1_per_GPa": 1.6, "kinetic_energy_and_motion": "Pd 72%, Mn 28%"}, {"frequency_cm-1": 124, "symmetry": "B3u", "allowed_in": "infrared", "gruneisen_parameter": 2.1, "slope_cm-1_per_GPa": 1.7, "kinetic_energy_and_motion": "Pd 90%"}, {"frequency_cm-1": 127, "symmetry": "Ag", "allowed_in": "Raman", "gruneisen_parameter": 2.2, "slope_cm-1_per_GPa": 1.8, "kinetic_energy_and_motion": "Pd 93%"}, {"frequency_cm-1": 133, "symmetry": "B2g", "allowed_in": "Raman", "gruneisen_parameter": 2.2, "slope_cm-1_per_GPa": 1.9, "kinetic_energy_and_motion": "Pd 96%"}, {"frequency_cm-1": 135, "symmetry": "B3g", "allowed_in": "Raman", "gruneisen_parameter": 2.2, "slope_cm-1_per_GPa": 1.9, "kinetic_energy_and_motion": "Pd 94%"}, {"frequency_cm-1": 141, "symmetry": "Au", "allowed_in": "neither Raman nor infrared", "gruneisen_parameter": 2.3, "slope_cm-1_per_GPa": 2.1, "kinetic_energy_and_motion": "Pd 100%"}, {"frequency_cm-1": 144, "symmetry": "B1g", "allowed_in": "Raman", "gruneisen_parameter": 2.4, "slope_cm-1_per_GPa": 2.2, "kinetic_energy_and_motion": "Pd 56%, Mn 44%"}, {"frequency_cm-1": 148, "symmetry": "B3g", "allowed_in": "Raman", "gruneisen_parameter": 2.5, "slope_cm-1_per_GPa": 2.4, "kinetic_energy_and_motion": "Pd 82%, Mn 18%"}, {"frequency_cm-1": 150, "symmetry": "B3u", "allowed_in": "infrared", "gruneisen_parameter": 2.2, "slope_cm-1_per_GPa": 2.2, "kinetic_energy_and_motion": "Pd 67%, Mn 33%"}, {"frequency_cm-1": 152, "symmetry": "B2g", "allowed_in": "Raman", "gruneisen_parameter": 2.3, "slope_cm-1_per_GPa": 2.3, "kinetic_energy_and_motion": "Pd 94%"}, {"frequency_cm-1": 154, "symmetry": "Ag", "allowed_in": "Raman", "gruneisen_parameter": 2.3, "slope_cm-1_per_GPa": 2.3, "kinetic_energy_and_motion": "Pd 54%, Mn 46%"}, {"frequency_cm-1": 161, "symmetry": "B1u", "allowed_in": "infrared", "gruneisen_parameter": 2.0, "slope_cm-1_per_GPa": 2.2, "kinetic_energy_and_motion": "Pd 67%, Mn 33%"}, {"frequency_cm-1": 162, "symmetry": "B2u", "allowed_in": "infrared", "gruneisen_parameter": 2.4, "slope_cm-1_per_GPa": 2.6, "kinetic_energy_and_motion": "Pd 87%"}, {"frequency_cm-1": 175, "symmetry": "B2g", "allowed_in": "Raman", "gruneisen_parameter": 2.2, "slope_cm-1_per_GPa": 2.5, "kinetic_energy_and_motion": "Mn 59%, Pd 41%"}, {"frequency_cm-1": 176, "symmetry": "B1u", "allowed_in": "infrared", "gruneisen_parameter": 2.59, "slope_cm-1_per_GPa": 3.0, "kinetic_energy_and_motion": "Pd 62%, Mn 38%"}, {"frequency_cm-1": 176, "symmetry": "B3u", "allowed_in": "infrared", "gruneisen_parameter": 2.3, "slope_cm-1_per_GPa": 2.6, "kinetic_energy_and_motion": "Mn 53%, Pd 47%"}, {"frequency_cm-1": 185, "symmetry": "Au", "allowed_in": "neither Raman nor infrared", "gruneisen_parameter": 1.95, "slope_cm-1_per_GPa": 2.4, "kinetic_energy_and_motion": "Mn 84%, Pd 16%"}, {"frequency_cm-1": 187, "symmetry": "B2u", "allowed_in": "infrared", "gruneisen_parameter": 2.2, "slope_cm-1_per_GPa": 2.7, "kinetic_energy_and_motion": "Mn 66%, Pd 34%"}, {"frequency_cm-1": 197, "symmetry": "Ag", "allowed_in": "Raman", "gruneisen_parameter": 2.48, "slope_cm-1_per_GPa": 3.2, "kinetic_energy_and_motion": "Mn 61%, Pd 39%"}, {"frequency_cm-1": 198, "symmetry": "B2g", "allowed_in": "Raman", "gruneisen_parameter": 2.39, "slope_cm-1_per_GPa": 3.1, "kinetic_energy_and_motion": "Mn 69%, Pd 31%"}, {"frequency_cm-1": 200, "symmetry": "B1u", "allowed_in": "infrared", "gruneisen_parameter": 2.41, "slope_cm-1_per_GPa": 3.1, "kinetic_energy_and_motion": "Pd 78%, Mn 22%"}, {"frequency_cm-1": 204, "symmetry": "B3g", "allowed_in": "Raman", "gruneisen_parameter": 2.11, "slope_cm-1_per_GPa": 2.8, "kinetic_energy_and_motion": "Mn 75%, Pd 25%"}, {"frequency_cm-1": 208, "symmetry": "Ag", "allowed_in": "Raman", "gruneisen_parameter": 2.24, "slope_cm-1_per_GPa": 3.0, "kinetic_energy_and_motion": "Mn 58%, Pd 42%"}, {"frequency_cm-1": 215, "symmetry": "B1u", "allowed_in": "infrared", "gruneisen_parameter": 2.28, "slope_cm-1_per_GPa": 3.2, "kinetic_energy_and_motion": "Mn 56%, Pd 44%"}, {"frequency_cm-1": 217, "symmetry": "B3u", "allowed_in": "infrared", "gruneisen_parameter": 2.23, "slope_cm-1_per_GPa": 3.2, "kinetic_energy_and_motion": "Mn 74%, Pd 26%"}, {"frequency_cm-1": 218, "symmetry": "B1g", "allowed_in": "Raman", "gruneisen_parameter": 2.35, "slope_cm-1_per_GPa": 3.4, "kinetic_energy_and_motion": "Pd 51%, Mn 49%"}, {"frequency_cm-1": 218, "symmetry": "B2g", "allowed_in": "Raman", "gruneisen_parameter": 2.25, "slope_cm-1_per_GPa": 3.2, "kinetic_energy_and_motion": "Pd 66%, Mn 34%"}], "bulk_modulus_GPa": 153, "percent_change_of_axes_for_1_percent_of_volume": {"a": 0.32, "b": 0.37, "c": 0.31}}, "ground_state": {"method": "r²SCAN", "program": "dft", "energy_above_hull_meV_per_atom": 0, "magnetic_order": "antiferromagnetic"}, "notes_on_the_results": {"notes": ["If it's really a metal, free electrons largely hide the infrared lines.", "A separate calculation of its harmonic spectrum, by frozen waves, found no imaginary mode at its own wavevectors."]}, "run_times": {"this_property": ["r²SCAN relaxation in a fixed cell, 8 runs (12 atoms, 500 k-points, spin-polarised): from 56 s (2 steps) to 82 s (3 steps) on 16 vCPUs (AMD EPYC), summing to 9.2 min.", "r²SCAN finite-difference Γ-point phonons with their ground state, 3 runs (12 atoms, 500 k-points, spin-polarised): 30 to 35 min each on 16 vCPUs (AMD EPYC), summing to 96 min.", "Together these used 28 vCPU-hours."]}}